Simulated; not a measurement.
{"formula": "Ba14Sn3As12", "space_group": "R3", "property": "refractive index and optical absorption", "method": {"name": "r²SCAN+rVV10 by independent particles, moved to HSE06's gap, without excitons, local fields, phonons or spin–orbit coupling", "program": "dft", "known_error": "In our tests on 54 crystals with direct gaps over 1.2 eV, it missed the refractive index measured below the gap by 3% on average, while Abbe numbers were about a quarter too high, and absorption near the edge was often only half the measured."}, "notes": ["The onsets share the error of HSE06's gap. In our tests on 150 semiconductors to which it gave 1 to 4 eV, HSE06 missed the measured gap by 0.3 eV on average, and was up to about 1 eV too narrow in ionic ones.", "Coordinates of k are in the reciprocal axes of the conventional cell.", "The remaining notes are on the crystal's structure and ground state.", "The gap in r²SCAN+rVV10 is typically 20 to 30% too narrow, by our tests."], "values": {"refractive_index_at_long_wavelengths": 3.12, "electronic_permittivity": 9.77, "refractive_index_at_589_nm": 3.99, "refractive_index_at_589_nm_by_polarisation": {"across c": 4.21, "along c": 3.53}, "birefringence_at_long_wavelengths": 0.123, "birefringence_at_589_nm": 0.674, "abbe_number": null, "onset_of_direct_absorption_at_1_per_μm_eV": 1.56, "onset_above_band_gap_eV": 0.03, "onset_of_direct_absorption_at_10_per_μm_eV": 1.92, "direct_absorption_at_589_nm_per_μm": 17, "efficiency_of_an_ideal_solar_cell_0.5_μm_thick_by_direct_absorption_percent": 30.3}, "structure": {"cell": {"a": 13.644, "c": 18.147}, "sites": [["Ba", "3a", 0, 0, 0], ["Ba", "3a", 0, 0, 0.2127], ["Ba", "9b", 0.04, 0.4406, 0.825], ["Ba", "9b", 0.0485, 0.5983, 0.0879], ["Ba", "9b", 0.0472, 0.5978, 0.5833], ["Ba", "9b", 0.0669, 0.2551, 0.6778], ["Sn", "3a", 0, 0, 0.3987], ["Sn", "3a", 0, 0, 0.5584], ["Sn", "3a", 0, 0, 0.7961], ["As", "9b", 0.1592, 0.7087, 0.7682], ["As", "9b", 0.1731, 0.4628, 0.5254], ["As", "9b", 0.1721, 0.7137, 0.2587], ["As", "9b", 0.1726, 0.4686, 0.0099]], "relaxed_in": "r²SCAN+rVV10", "starting_structure": "a guess, made by putting other elements into another crystal's structure, and relaxing or resizing it with learned potentials"}, "ground_state": {"method": "r²SCAN+rVV10", "program": "dft", "energy_above_hull_meV_per_atom": 0, "magnetic_order": "none"}, "notes_on_the_results": {"notes": ["Every transition is moved up by 0.31 eV, which makes the least direct gap 1.56 eV, as in HSE06. The band gap in HSE06 is 1.52 eV, and without phonons nothing is absorbed between the two.", "The transition across r²SCAN+rVV10's least direct gap, at the zone-boundary point k = (0.5, 0, 0.5), is weak: its Kane energy 2|p|²/m is 0.18 eV, as a mean over polarisations (0.24 across c and 0.05 along c). The first transition at that point whose mean Kane energy is 1 eV or more lies 0.74 eV higher.", "Up to 9 eV, the mean ε₂, smoothed by 0.1 eV, has peaks of 12 at 2.4 eV and 11 at 4.9 eV.", "Light of 589 nm lies above the direct gap, so the index there is the real part of a complex one, which we haven't tested and which can change fast with the wavelength. The mean index doesn't rise from 656 nm to 486, where it is 3.91 and 3.45, so it has no Abbe number.", "Sunlight (AM1.5G) offers 28.2 mA/cm² above the band gap of 1.52 eV, of which a film 500 nm thick on a mirror, with no reflection at its front, absorbs 26.9. With only the radiative loss of a perfect absorber with that gap, a film's efficiency would be 30.3%."]}, "run_times": {"this_property": ["HSE06 single point (29 atoms, 2×2×2 k-mesh): 23 s on 32 vCPUs (AMD EPYC).", "r²SCAN+rVV10 single point with independent-particle optics (29 atoms, 3×3×3 k-mesh, 418 bands, k·p interpolation between the k-points): 74 s on 16 vCPUs (AMD EPYC).", "r²SCAN+rVV10 single point with independent-particle optics (29 atoms, 3×3×3 k-mesh, 1 k-point for the optics, 118 empty bands): 61 s on 16 vCPUs (AMD EPYC).", "Together these used 48 vCPU-minutes."]}}